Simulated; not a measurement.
{"property": "formation energy and charge levels of a defect in a 2D semiconductor or insulator", "host": "monolayer HfS₂ (1T)", "formula": "HfS2", "defect": "vanadium (V) on a site of Hf beside a vacancy on a site of S", "symbol": "V_Hf–v_S", "series": ["Atoms on a site of Hf, beside a vacancy on a site of S, in monolayer HfS₂, with what is put in changing", "Monolayers with V on the site of a cation beside a vacancy on the site of an anion, with the host changing"], "method": "Plane-wave PAW DFT in our DFT code, on a free-standing monolayer that repeats only in its plane, with no symmetry and no vibrations. r²SCAN+rVV10 made 67 rough relaxations in a cell of 36 sites at one k-point, from different sites, remade bonds, random moves and net spins, and from the lowest neutral shapes among 120 relaxations in the learned potential PET-MAD and in another. r²SCAN+rVV10 relaxed the lowest few at each charge in the main cell of 108 sites at Γ, and HSE06, which has no dispersion here, relaxed the lowest few of those, and each charge's shape at the next. r²SCAN+rVV10 also tried HSE06's lowest. rev-vdW-DF2 relaxed only r²SCAN+rVV10's lowest, or failing that HSE06's. Each of these three functionals has its own lattice, which is held. Forces were brought under 0.025 eV/Å. The charges from −2 to +2 were tried. The screened hybrid is a single point on HSE06's structure. It is r²SCAN with a share of exact exchange that follows the sheet's calculated screening, from 10% at short range to 100% at long range. Spin–orbit coupling is only in the values that name it, which are single points with any moment along the normal. Each listed charge's lowest state in the main cell was tested by our DFT code's search for lower electronic states. A charged cell is corrected to a lone defect by our own form of the dielectric-slab correction (after Komsa and others, Phys. Rev. X 4, 031044), with r²SCAN+rVV10's static polarisabilities and the far atoms' potentials.", "lab_check_and_known_error": "This kind missed its lab check for levels, sites and ionisation energies, and passed it for the type of doping. The levels were measured by tunnelling in Mo and W dichalcogenides on substrates, while these sheets are free, and are themselves uncertain by 0.1 to 0.35 eV. With spin–orbit shifts added, HSE06's one-electron levels missed 21 measured depths by 0.30 eV on average (14% of the gap, against a mark of 10%), mostly by being shallower, and ordered 87% of clearly different pairs rightly. Its charge transition levels missed 12 by 0.29 eV (15%), the screened hybrid's by 0.27 (14%), and both ordered only 55% rightly. HSE06 had the measured type of doping in 24 of 26 cases, and the site, shape or spin in 10 of 14, some of them measured on thicker crystals, and two hosts' ionisation energies missed by 3% on average. Before doubtful measurements were set aside those were 25 of 29, 10 of 15 and, for three hosts, 6%. No formation energy was checked against a measurement. In r²SCAN+rVV10, and mostly in Mo and W dichalcogenides, a cell about twice as large moved formation energies and levels by 0.02 eV on average (under 1% of the mean energy or gap), though a shallow carrier's can move by 0.2. In that functional VASP repeated 49 formation energies to 0.02 eV on average (0.7% of their mean size), and 99 levels to under 0.01 eV (0.3% of the gap). In 59 cases from across this kind, a search with three times the starts found an HSE06 state that was over 0.1 eV lower (4% of a typical gap) at 10 of 195 charges, by up to 0.85 eV, though at none in a Mo or W dichalcogenide.", "definitions": "A defect counts as named while its guests stay near their sites and no other atom leaves its own by most of a bond. Other defects of the same atoms, such as swaps, weren't searched in full. Charge transition levels are thermodynamic, between the lowest shapes and spins found at each charge, and include the weakly screened energy of charging a sheet in vacuum. Of the band gaps, only the screened hybrid's and G₀W₀'s have that energy too, so a level just beyond another method's edge (a negative depth) can be inside a free sheet's gap. The screened hybrid's depths can be a few tenths of an eV too large, as its gap is mostly wider than G₀W₀'s and lacks spin–orbit coupling. A substrate or a dielectric would narrow the gap, and make donors and acceptors shallower. A carrier spreads over the cell if its mean weight on the outer half of the atoms is over 60% of that on all. A charge that is only such a carrier isn't counted, and a method that doesn't hold a charge has no value for its levels. A defect that is positive at mid-gap acts as a donor, and one that is negative as an acceptor, while a neutral one may still be a deep trap. There two charges are given where a level lies within 0.1 eV, and a neutral defect's spread carrier counts as given up. The screening length is 2π times the in-plane polarisability. One-electron levels are Kohn–Sham eigenvalues above that method's valence band, aligned by the far atoms with no charge correction. They're among the ten bands on either side of the last filled one, less those that spread over the cell. Without spin or spin–orbit coupling each holds two electrons. HSE06's solid reservoirs have r²SCAN+rVV10's cells, which are scaled to its own minimum unless they hold layers, chains or molecules. In a limit that is rich in one of the host's elements, the monolayer sets the other's, and no further compound is considered. A method in which the monolayer is unstable against its elements has no such limits. Heights count from the bent sheet, and nearest atoms are in Å from the defect's middle, with z along the normal. Moments are Hirshfeld's. A small v is a vacancy.", "notes": ["HSE06 suits metals poorly, so its formation energies that rest on metallic vanadium are less sure, though the levels don't rest on that. In HSE06, r²SCAN+rVV10 and rev-vdW-DF2 that metal has a cohesion of about 3.5, 4.9 and 5.6 eV an atom.", "At the charge -1, HSE06 didn't hold a further electron at the defect.", "At the charge -2, r²SCAN+rVV10 didn't hold a further electron at the defect."], "host_values": {"lattice_constants_Å": {"HSE06": [3.649], "r²SCAN+rVV10": [3.633], "rev-vdW-DF2": [3.629]}, "bonds_in_HSE06_Å": {"Hf–S": [2.55]}, "band_gap_eV": {"HSE06": 2.18, "screened hybrid": 3.05, "r²SCAN+rVV10": 1.63, "rev-vdW-DF2": 1.22, "r²SCAN+rVV10 with spin–orbit coupling": 1.56, "G₀W₀ from r²SCAN, on HSE06's structure": 3.04}, "valence_band_from_the_vacuum_eV": {"HSE06": -7.06, "screened hybrid": -7.5, "r²SCAN+rVV10": -6.71, "rev-vdW-DF2": -6.52, "r²SCAN+rVV10 with spin–orbit coupling": -6.64}, "static_screening_length_in_r²SCAN+rVV10_Å": 101.8, "carriers_trapped_by_the_perfect_sheet": {"about": "In the same cells and methods, the sheet with no defect was searched for a pair of holes or of electrons that traps itself, from joined atoms and broken bonds, and in HSE06 for a single carrier, from a few distortions. A positive depth means that they are lower trapped than in the band, and a negative one that the state is metastable. No barrier to trapping was calculated, and none of this was checked against a measurement.", "states": [{"carriers": "two holes", "structure_in_HSE06": "Of the host's atoms, these have drawn together: S–S from 3.65 to 2.09 Å. Of the host's atoms, these have drawn apart: Hf–S from 2.55 to 3.66 Å (×2). The sheet bends by 0.2 Å across the cell.", "transition": "(+2/0)", "above_the_valence_band_eV": {"HSE06": -0.27, "screened hybrid": 0.06, "r²SCAN+rVV10": -0.7}}]}, "formation_energy_eV_per_formula_unit": {"HSE06": -5.32, "r²SCAN+rVV10": -5.21, "rev-vdW-DF2": -4.72}}, "formation_energy_when_neutral_eV": {"from non-magnetic bcc V, hcp Hf and α-S": {"HSE06": 4.02, "r²SCAN+rVV10": 4.88, "rev-vdW-DF2": 4.87}, "on the two limits": "They are lower bounds, since a guest's own compounds with the host's elements may form first, which can raise them by several eV.", "Hf-rich, with V from non-magnetic bcc V": {"HSE06": 1.36, "r²SCAN+rVV10": 2.27, "rev-vdW-DF2": 2.52}, "S-rich, with V from non-magnetic bcc V": {"HSE06": -1.3, "r²SCAN+rVV10": -0.33, "rev-vdW-DF2": 0.16}}, "energy_to_part_it_into_its_two_neutral_defects_eV": {"HSE06": 2.61, "r²SCAN+rVV10": 1.98, "rev-vdW-DF2": 1.32}, "charge_with_the_Fermi_level_at_mid_gap": {"HSE06": "+1", "screened hybrid": "+1", "r²SCAN+rVV10": "+1", "rev-vdW-DF2": "+1 or 0"}, "charges_stable_within_the_gap": {"HSE06": [2, 1, 0], "screened hybrid": [2, 1, 0]}, "charge_transition_levels": [{"transition": "(+2/+1)", "from_the_vacuum_eV": {"HSE06": -6.83, "screened hybrid": -6.79, "r²SCAN+rVV10": -6.53, "rev-vdW-DF2": -6.3, "r²SCAN+rVV10 with spin–orbit coupling": -6.53}, "above_the_valence_band_eV": {"HSE06": 0.22, "screened hybrid": 0.7, "r²SCAN+rVV10": 0.18, "rev-vdW-DF2": 0.22, "r²SCAN+rVV10 with spin–orbit coupling": 0.11}, "below_the_conduction_band_eV": {"HSE06": 1.96, "screened hybrid": 2.35, "r²SCAN+rVV10": 1.45, "rev-vdW-DF2": 1.0, "r²SCAN+rVV10 with spin–orbit coupling": 1.46}}, {"transition": "(+1/0)", "from_the_vacuum_eV": {"HSE06": -5.79, "screened hybrid": -5.85, "r²SCAN+rVV10": -5.78, "rev-vdW-DF2": -5.82, "r²SCAN+rVV10 with spin–orbit coupling": -5.78}, "above_the_valence_band_eV": {"HSE06": 1.27, "screened hybrid": 1.64, "r²SCAN+rVV10": 0.93, "rev-vdW-DF2": 0.7, "r²SCAN+rVV10 with spin–orbit coupling": 0.86}, "below_the_conduction_band_eV": {"HSE06": 0.91, "screened hybrid": 1.41, "r²SCAN+rVV10": 0.7, "rev-vdW-DF2": 0.52, "r²SCAN+rVV10 with spin–orbit coupling": 0.7}}], "agreement_of_the_methods": "HSE06, r²SCAN+rVV10 and rev-vdW-DF2 agree on the sign of the formation energy from the elements, and span 0.86 eV, or 18% of the largest. HSE06, screened hybrid, r²SCAN+rVV10 and rev-vdW-DF2 agree on its charge at mid-gap, though a level lies close to there. From the vacuum, the 4 functionals' (+2/+1) levels span 0.53 eV, or 24% of HSE06's gap. From the vacuum, the 4 functionals' (+1/0) levels span 0.07 eV, or 3% of HSE06's gap.", "states": [{"charge": 2, "method": "HSE06", "net_spin_μB": 1, "structure": "One V lies 0.29 Å along the normal and 0.44 Å sideways from a site of Hf, with 5 S at 2.14, 2.35 (×2) and 2.40 (×2) Å and 4 Hf at 3.40 (×2) and 3.65 (×2) Å. A site of S is empty, and around it Hf–Hf is 4.13 Å, against 3.65 Å in the perfect sheet. The two sites are 2.54 Å apart. The sheet bends by 0.2 Å across the cell.", "largest_moments_μB": ["V 1.09", "S -0.09"], "Bader_charges_e": ["V +1.64"], "one_electron_levels_in_the_gap_eV": {"HSE06": ["1.83 (×2): up, empty, 49% on V, 33% on S, 18% on Hf"], "r²SCAN+rVV10 with spin–orbit coupling": ["0.10: filled", "1.01: empty", "1.05: empty", "1.46: empty", "1.53: empty"]}, "charge_correction_eV": 1.86, "nearest_atoms": ["V 0.00 -1.27 -0.37", "S 0.00 -3.04 -1.57", "S 1.62 -1.82 1.24", "S -1.62 -1.82 1.25", "S 1.63 0.17 -1.37", "S -1.63 0.17 -1.36", "Hf -2.07 2.45 -0.39", "Hf 2.07 2.45 -0.39", "Hf 1.89 -4.07 0.07", "Hf -1.89 -4.07 0.07", "S -1.82 4.32 1.24", "S 1.82 4.32 1.24", "S 3.56 1.34 1.28", "S -3.56 1.34 1.28", "S 0.00 3.32 -1.54", "Hf -3.61 -0.84 -0.08", "Hf 3.61 -0.84 -0.08"]}, {"charge": 1, "method": "HSE06", "net_spin_μB": 2, "structure": "One V lies 0.22 Å along the normal and 0.30 Å sideways from a site of Hf, with 5 S at 2.31 and 2.44 (×4) Å and 4 Hf at 3.41 (×2) and 3.59 (×2) Å. A site of S is empty, and around it Hf–Hf is 4.16 Å, against 3.65 Å in the perfect sheet. The two sites are 2.55 Å apart. The sheet bends by 0.2 Å across the cell.", "largest_moments_μB": ["V 1.82"], "Bader_charges_e": ["V +1.57"], "one_electron_levels_in_the_gap_eV": {"HSE06": ["0.04: up, filled, 76% on S, 16% on V, 8% on Hf", "2.11: up, empty, 41% on Hf, 35% on S, 24% on V"], "r²SCAN+rVV10 with spin–orbit coupling": ["0.33: filled", "0.39: filled", "1.23: empty"]}, "charge_correction_eV": 0.47, "nearest_atoms": ["V 0.00 -1.21 -0.30", "S 0.00 -3.15 -1.55", "S 1.70 -1.92 1.29", "S -1.70 -1.92 1.29", "S -1.69 0.14 -1.42", "S 1.69 0.14 -1.42", "Hf -2.08 2.38 -0.41", "Hf 2.08 2.38 -0.41", "Hf -1.82 -4.08 -0.02", "Hf 1.82 -4.08 -0.02", "S -1.82 4.25 1.24", "S 1.82 4.25 1.24", "S 3.56 1.28 1.27", "S -3.56 1.28 1.27", "Hf -3.57 -0.91 -0.07", "Hf 3.57 -0.91 -0.07", "S 0.00 3.26 -1.54"]}, {"charge": 0, "method": "HSE06", "net_spin_μB": 3, "structure": "One V lies 0.13 Å along the normal and 0.31 Å sideways from a site of Hf, with 5 S at 2.42 and 2.50 (×4) Å and 4 Hf at 3.32 (×2) and 3.53 (×2) Å. A site of S is empty, and around it Hf–Hf is 4.17 Å, against 3.65 Å in the perfect sheet. The two sites are 2.55 Å apart. The sheet bends by 0.1 Å across the cell.", "largest_moments_μB": ["V 2.51", "S 0.06", "Hf 0.06", "Hf 0.06"], "Bader_charges_e": ["V +1.34"], "one_electron_levels_in_the_gap_eV": {"HSE06": ["0.59 (×2): up, filled, 61% on V, 30% on S, 9% on Hf", "0.66: up, filled, 67% on V, 25% on S, 8% on Hf"], "r²SCAN+rVV10 with spin–orbit coupling": ["0.84 (×2): filled", "0.96: filled"]}, "nearest_atoms": ["V 0.00 -1.21 -0.20", "S 0.00 -3.19 -1.59", "S 1.71 0.15 -1.43", "S -1.71 0.15 -1.43", "S 1.78 -1.97 1.38", "S -1.78 -1.97 1.38", "Hf -2.08 2.37 -0.43", "Hf 2.09 2.37 -0.43", "Hf 1.77 -4.01 -0.04", "Hf -1.77 -4.01 -0.04", "Hf 3.52 -0.91 -0.04", "Hf -3.52 -0.91 -0.04", "S -1.82 4.25 1.24", "S 1.83 4.25 1.24", "S 3.56 1.30 1.28", "S -3.56 1.30 1.28", "S 0.00 3.27 -1.55"]}], "lowest_neutral_shapes_of_the_search": [{"method": "r²SCAN+rVV10, roughly, in the small cell", "above_the_lowest_eV": 0.0, "net_spin_μB": 3, "structure": "One V lies 0.11 Å along the normal and 0.36 Å sideways from a site of Hf, with 5 S at 2.37, 2.46 (×2) and 2.48 (×2) Å and 4 Hf at 3.26, 3.28, 3.51 and 3.53 Å. A site of S is empty, and around it Hf–Hf is 4.13 Å, against 3.63 Å in the perfect sheet. The two sites are 2.55 Å apart."}, {"method": "r²SCAN+rVV10, roughly, in the small cell", "above_the_lowest_eV": 2.26, "net_spin_μB": 3, "structure": "One V lies 1.14 Å from the sheet's middle plane, in a hollow, with 4 S at 2.30 (×2), 2.40 and 2.58 Å and 2 Hf at 2.85 Å. A site of Hf is empty, and around it S–S is 3.43, 3.49 (×2), 3.67 (×2), 3.77 (×2) and 4.48 Å, against 3.56 and 3.63 Å in the perfect sheet. A site of S is empty, and around it Hf–Hf is 4.07 Å, against 3.63 Å in the perfect sheet. The two sites are 2.55 Å apart."}], "run_times": ["r²SCAN+rVV10 single point in our DFT code (36 atoms): 14 s on 4 vCPUs (AMD EPYC).", "r²SCAN+rVV10 rough relaxations of the search, up to eight in turn, in our DFT code, 16 runs (35 atoms): 90 to 2,446 s each on 4 vCPUs (AMD EPYC, Intel Xeon).", "relaxations with a learned potential, and not DFT (35 atoms): 9 s on one shared H100.", "relaxations with the learned potential PET-MAD, and not DFT (35 atoms): 60 s on 16 vCPUs (AMD EPYC).", "r²SCAN+rVV10 single point in our DFT code, 5 runs (107 to 108 atoms): 43 to 362 s each on 16 vCPUs (AMD EPYC, Intel Xeon).", "r²SCAN+rVV10 relaxation in our DFT code, 8 runs (107 atoms): 174 to 868 s each on 16 vCPUs (AMD EPYC, Intel Xeon).", "HSE06 single point in our DFT code (108 atoms): 17 s on one H200.", "HSE06 relaxation in our DFT code, 6 runs (107 atoms): 21 to 34 s each on one H100.", "HSE06 search for a lower electronic state in our DFT code, 3 runs (107 atoms): 45 to 62 s each on one H100.", "r²SCAN+rVV10 search for a lower electronic state in our DFT code, 3 runs (107 atoms): 344 to 456 s each on 16 vCPUs (AMD EPYC, Intel Xeon).", "screened hybrid single point in our DFT code (108 atoms): 38 s on one H200.", "screened hybrid single point with a search for a lower electronic state in our DFT code, 3 runs (107 atoms): 102 to 128 s each on one H100.", "rev-vdW-DF2 single point in our DFT code (108 atoms): 30 s on 16 vCPUs (AMD EPYC).", "rev-vdW-DF2 relaxation with a search for a lower electronic state in our DFT code, 3 runs (107 atoms): 536 to 1,263 s each on 16 vCPUs (Intel Xeon).", "r²SCAN+rVV10 spin–orbit single point in our DFT code (108 atoms): 22 s on one H100.", "r²SCAN+rVV10 spin–orbit single point with a search for a lower electronic state in our DFT code, 3 runs (107 atoms): 34 to 39 s each on one H100."]}